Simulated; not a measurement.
{"formula": "Sc4GaCSb", "space_group": "Cmcm", "property": "relaxed structure and formation energy", "method": {"name": "r²SCAN", "program": "dft", "known_error": "On alloys and other crystals with few anions or none in our tests, it missed measured formation enthalpies by 0.05 eV per atom and volumes by 1.5% on average. Its competing phases and elements may have used any of our builds. Put on one zero, their energies agreed within 0.13 meV per atom in nine of ten, but about one magnetic run in fifty ended in another state."}, "notes": ["A learned potential took the relaxation's first steps, and DFT finished it. No distortion of lower symmetry was looked for, except any that an order of spins or orbitals brings, so the crystal may be unstable against one.", "The values with spin–orbit coupling rest on a further run, with no atom moved. All the others leave it out.", "The hull is built from a list of measured and predicted phases of these elements, in the same method. Most of those were relaxed by a learned potential and then loosely by DFT, which in a few left the potential's cell as it was.", "In our tests the cohesive energies of 22 transition metals missed by 0.4 eV per atom on average, and a compound carries its elements' errors in proportion.", "The states at the Fermi level are averaged over about 0.1 eV.", "A label such as Sc1 counts that element's sites, in the structure's order.", "Our list of phases has no other structure of this formula, so none was compared."], "structure": {"cell": {"a": 6.224, "b": 14.592, "c": 6.228}, "sites": [["Sc", "4c", 0, 0.0873, 0.25], ["Sc", "4c", 0, 0.404, 0.25], ["Sc", "8d", 0.25, 0.25, 0], ["Ga", "4c", 0, 0.8867, 0.25], ["C", "4c", 0, 0.2485, 0.25], ["Sb", "4c", 0, 0.6057, 0.25]], "relaxed_in": "r²SCAN", "before_relaxation": {"source": "a calculated one from the Alexandria database", "space_group": "Cmcm", "cell": {"a": 6.248, "b": 14.636, "c": 6.249}, "sites": [["Sc", "4c", 0, 0.0879, 0.25], ["Sc", "4c", 0, 0.4039, 0.25], ["Sc", "8d", 0.25, 0.25, 0], ["Ga", "4c", 0, 0.8866, 0.25], ["C", "4c", 0, 0.2481, 0.25], ["Sb", "4c", 0, 0.6055, 0.25]]}}, "values": {"formation_energy_eV_per_atom": -0.858, "energy_above_hull_meV_per_atom": 24, "cohesive_energy_eV_per_atom": 5.02, "band_gap_eV": 0.0, "states_at_fermi_level_per_eV_per_atom": 0.09, "unenhanced_sommerfeld_coefficient_mJ_per_K2_per_mol_of_atoms": 0.22, "density_g_per_cm3": 4.5, "volume_Å3_per_atom": 20.2, "magnetic_order": "none", "formation_energy_with_spin_orbit_eV_per_atom": -0.857, "band_gap_with_spin_orbit_eV": 0.0, "states_at_fermi_level_with_spin_orbit_per_eV_per_atom": 0.1, "dimensions_of_bonding": 3, "is_polar": false, "nearest_neighbours_Å": {"Sc–C": 2.2, "Sc–Ga": 2.93, "Sc–Sb": 2.94}, "neighbours": {"Sc1": "1 C at 2.35 Å, 3 Ga (1 at 2.93 and 2 at 3.14 Å), 2 Sb at 3.12 Å and 4 Sc at 3.24 Å", "Sc2": "1 C at 2.27 Å, 3 Sb (1 at 2.94 and 2 at 3.12 Å), 2 Ga at 3.12 Å and 4 Sc at 3.15 Å", "Sc3": "2 C at 2.20 Å (180° apart), 2 Ga at 2.97 Å, 2 Sb at 3.05 Å and 8 Sc (4 at 3.11, 2 at 3.15 and 2 at 3.24 Å)", "Ga": "9 Sc at 2.93 to 3.14 Å", "C": "6 Sc (4 at 2.20, 1 at 2.27 and 1 at 2.35 Å) [CSc₆ octahedron]", "Sb": "9 Sc (1 at 2.94, 4 at 3.05 and 4 at 3.12 Å)"}, "lowest_mixture_of_other_formulas": [{"formula": "Sc3GaC", "space_group": "Pm-3m", "share_of_atoms": 0.714, "formation_energy_eV_per_atom": -0.786, "structure_is_from": "the Materials Project"}, {"formula": "ScSb", "space_group": "Fm-3m", "share_of_atoms": 0.286, "formation_energy_eV_per_atom": -1.121, "structure_is_from": "the Materials Project"}], "energy_above_that_mixture_meV_per_atom": 24}, "notes_on_the_results": {"notes": ["The formation energy is relative to hcp Sc (ferromagnetic in r²SCAN, unlike the real metal; the moments lower that metal by about 40 meV per Sc atom), α-Ga, graphite and rhombohedral Sb.", "No lower state came from starting with parallel spins.", "It has no gap, as the valence and conduction bands overlap, by at least 0.29 eV.", "With spin–orbit coupling it has no gap, as the valence and conduction bands overlap by at least 0.28 eV. Without it there is none, as they overlap by at least 0.29 eV. The two overlaps come from different k-points, so a change in them needn't all be the coupling's."]}, "run_times": {"relaxation_and_ground_state": ["The learned potential PET-MAD, first guess at the structure, which DFT may not use (14 atoms): 14 s on 4 vCPUs (AMD EPYC).", "r²SCAN single point, 2 runs (14 atoms): 12 s (120 k-points, light settings) and 17 s (36 k-points, spin-polarised) on 4 vCPUs (AMD EPYC).", "r²SCAN single point, 3 runs (14 atoms): from 9 s (120 k-points, spin-polarised, light settings) to 12 s (320 k-points) on 16 vCPUs (AMD EPYC), summing to 31 s.", "r²SCAN relaxation (14 atoms, 144 k-points, 5 steps): 16 s on 16 vCPUs (AMD EPYC).", "r²SCAN single point with band energies, 3 runs (14 atoms, 160 k-points): from 11 s (bands at 25 k-points) to 25 s (bands at 465 k-points) on 16 vCPUs (AMD EPYC), summing to 54 s.", "r²SCAN single point with band energies (14 atoms, 160 k-points, bands at 10 k-points): 21 s on 4 vCPUs (AMD EPYC).", "r²SCAN single point with density of states (14 atoms, 72 k-points, 576-point k-mesh for the density of states): 12 s on 16 vCPUs (AMD EPYC).", "r²SCAN+SOC single point with density of states (14 atoms, 72 k-points, 576-point k-mesh for the density of states): 2.9 min on 16 vCPUs (AMD EPYC).", "r²SCAN+SOC single point with band energies (14 atoms, 72 k-points, bands at 13 k-points): 18 s on 16 vCPUs (AMD EPYC).", "Together these used 85 vCPU-minutes."]}}